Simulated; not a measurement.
{"formula": "BeSO4·4H2O", "space_group": "I-4c2", "property": "Bader charges", "method": {"name": "r²SCAN+rVV10, with Bader's analysis of the density", "program": "our DFT code", "known_error": "In our tests on over 100 crystals, our DFT code's and VASP's mean charges of an element differed by 0.01 e in the median, and by about 0.3 e at most, in perchlorates, where our DFT code's match a calculation with all the electrons."}, "notes": ["A Bader charge is not an oxidation state: in a salt it's usually smaller, and in an alloy it also counts how the atoms share the space.", "Our own script averages the atoms' charges, and gives any maximum of the density on a bond between two like atoms of a non-metal or metalloid to those atoms.", "The remaining notes are on the crystal's structure and ground state.", "In a crystal of molecules, the gap in r²SCAN+rVV10 was typically 35 to 45% narrower than by G₀W₀ in our tests."], "values": {"mean_charges_e": {"Be": 1.77, "H": 0.67, "S": 4.08, "O": -1.4}, "mean_basin_volumes_Å3": {"Be": 1.3, "H": 1.5, "S": 3.6, "O": 18.2}}, "structure": {"cell": {"a": 8.021, "c": 10.41}, "sites": [["Be", "4b", 0, 0, 0], ["H", "16i", 0.0426, 0.2314, 0.1182], ["H", "16i", 0.1269, 0.218, 0.3856], ["S", "4c", 0, 0.5, 0.25], ["O", "16i", 0.0847, 0.373, 0.6698], ["O", "16i", 0.1047, 0.1374, 0.0787]], "relaxed_in": "r²SCAN+rVV10", "starting_structure": "a measured one from the Crystallography Open Database"}, "ground_state": {"method": "r²SCAN+rVV10", "program": "our DFT code", "energy_above_hull_meV_per_atom": 0, "magnetic_order": "none"}, "notes_on_the_results": {"notes": ["The basins leave out 3% of the cell, where the density is under 0.001 electrons per bohr³."]}, "run_times": {"this_property": ["Our DFT code, r²SCAN+rVV10 single point with Bader charges (36 atoms, 5×5×5 k-mesh): 19 s on 16 vCPUs (AMD EPYC)."]}}